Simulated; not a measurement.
{"series": "Core levels of the products of the adsorption of InCl3 on Si(100)", "what_changes": "how the surface is ended", "about": "These values are gathered from the members' own records, and the series may have further members that aren't given here. A pair of members is compared in the methods that have both. The methods disagree on it if two put it in opposite orders, each by more than any stated margin, and it's otherwise too close to tell if one is within that margin. Signs are counted likewise. A percentage is null where the mean size is within the margin. Agreement between methods doesn't show that they're right.", "quantities": [{"quantity": "In 3d5/2 binding energy from the clean face's vacuum level, in eV", "methods_and_checks": ["Plane-wave PAW DFT in VASP 6.6.1, as the difference of total energies with and without a core hole, corrected on a surface for the hole's periodic images. Each functional takes the same structure, which r²SCAN+rVV10 in our DFT code relaxed, mostly from a learned potential's proposal. Each element's binding energies are tied to one measured line, so the functionals' agreement on their size shows little, and it's their changes between members that test them. The runs have a frozen core, and on our test molecules r²SCAN's 2p shifts of Al, Si, P and S were on average 6 to 7% larger than all-electron PySCF's, by up to 0.6 eV, and some metals' were off by as large a share or more. A small shift whose initial- and final-state parts nearly cancel can be off by a larger one. A member with unlike atoms of an element gives the sort that its note names. Unless the quantity names an element, that atom can be of another element from one member to the next, as the one that binds comes first. Outside metals each face has its own zero, its vacuum level, so a change of binding energy between faces includes that of their potentials, and spectra wouldn't show it as it stands. Members can differ in their site and coverage, and their own records have the known errors."], "members": [{"member": "bare Si(100), with buckled dimers (p(2×2))", "note": "3d5/2 of In, bonded to 2 Si of the surface; its own record has a doubt; its sort is unchecked against measurements. Its energy was slow to settle, probably as electrons drifted into a level that the hole pulls down, so every functional's value may include some or all of that transfer.", "r²SCAN": 449.81, "HSE06": 449.93, "PBEsol": 449.66}, {"member": "Si(100)-(2×1), with one H on each dimer atom", "note": "3d5/2 of In in Cl3In, bonded to 3 Cl, and to Si of the surface; its sort is unchecked against measurements", "r²SCAN": 449.63, "HSE06": 449.65, "PBEsol": 449.48}], "agreement": {"margin": 0.1, "all methods": {"on_each_member's_sign": {"agree": 2, "disagree": 0}, "on_each_pair's_order": {"agree": 1, "disagree": 0}}, "HSE06 against r²SCAN": {"on_each_member's_sign": {"agree": 2, "disagree": 0}, "on_each_pair's_order": {"agree": 1, "disagree": 0}, "mean_difference": 0.07, "mean_absolute_difference_as_percent_of_the_mean_size": 0.0, "mean_absolute_difference_in_changes_between_members_as_percent_of_their_mean_size": 55.6}, "PBEsol against r²SCAN": {"on_each_member's_sign": {"agree": 2, "disagree": 0}, "on_each_pair's_order": {"agree": 1, "disagree": 0}, "mean_difference": -0.15, "mean_absolute_difference_as_percent_of_the_mean_size": 0.0, "mean_absolute_difference_in_changes_between_members_as_percent_of_their_mean_size": 0.0}}}, {"quantity": "shift from free InCl3's In bonded to 3 Cl, in eV", "methods_and_checks": ["Plane-wave PAW DFT in VASP 6.6.1, as the difference of total energies with and without a core hole, corrected on a surface for the hole's periodic images. Each functional takes the same structure, which r²SCAN+rVV10 in our DFT code relaxed, mostly from a learned potential's proposal. Each element's binding energies are tied to one measured line, so the functionals' agreement on their size shows little, and it's their changes between members that test them. The runs have a frozen core, and on our test molecules r²SCAN's 2p shifts of Al, Si, P and S were on average 6 to 7% larger than all-electron PySCF's, by up to 0.6 eV, and some metals' were off by as large a share or more. A small shift whose initial- and final-state parts nearly cancel can be off by a larger one. A member with unlike atoms of an element gives the sort that its note names. Unless the quantity names an element, that atom can be of another element from one member to the next, as the one that binds comes first. Outside metals each face has its own zero, its vacuum level, so a change of binding energy between faces includes that of their potentials, and spectra wouldn't show it as it stands. Members can differ in their site and coverage, and their own records have the known errors."], "members": [{"member": "bare Si(100), with buckled dimers (p(2×2))", "note": "3d5/2 of In, bonded to 2 Si of the surface; counted from free InCl3's In bonded to 3 Cl; its own record has a doubt; its sort is unchecked against measurements. Its energy was slow to settle, probably as electrons drifted into a level that the hole pulls down, so every functional's value may include some or all of that transfer.", "r²SCAN": -3.48, "HSE06": -3.4, "PBEsol": -3.49}, {"member": "Si(100)-(2×1), with one H on each dimer atom", "note": "3d5/2 of In in Cl3In, bonded to 3 Cl, and to Si of the surface; counted from free InCl3's In bonded to 3 Cl; its sort is unchecked against measurements", "r²SCAN": -3.66, "HSE06": -3.69, "PBEsol": -3.67}], "agreement": {"margin": 0.1, "all methods": {"on_each_member's_sign": {"agree": 2, "disagree": 0}, "on_each_pair's_order": {"agree": 1, "disagree": 0}}, "HSE06 against r²SCAN": {"on_each_member's_sign": {"agree": 2, "disagree": 0}, "on_each_pair's_order": {"agree": 1, "disagree": 0}, "mean_difference": 0.025, "mean_absolute_difference_as_percent_of_the_mean_size": 1.5, "mean_absolute_difference_in_changes_between_members_as_percent_of_their_mean_size": 61.1}, "PBEsol against r²SCAN": {"on_each_member's_sign": {"agree": 2, "disagree": 0}, "on_each_pair's_order": {"agree": 1, "disagree": 0}, "mean_difference": -0.01, "mean_absolute_difference_as_percent_of_the_mean_size": 0.3, "mean_absolute_difference_in_changes_between_members_as_percent_of_their_mean_size": 0.0}}}, {"quantity": "Cl 2p3/2 binding energy from the clean face's vacuum level, in eV", "methods_and_checks": ["Plane-wave PAW DFT in VASP 6.6.1, as the difference of total energies with and without a core hole, corrected on a surface for the hole's periodic images. Each functional takes the same structure, which r²SCAN+rVV10 in our DFT code relaxed, mostly from a learned potential's proposal. Each element's binding energies are tied to one measured line, so the functionals' agreement on their size shows little, and it's their changes between members that test them. The runs have a frozen core, and on our test molecules r²SCAN's 2p shifts of Al, Si, P and S were on average 6 to 7% larger than all-electron PySCF's, by up to 0.6 eV, and some metals' were off by as large a share or more. A small shift whose initial- and final-state parts nearly cancel can be off by a larger one. A member with unlike atoms of an element gives the sort that its note names. Unless the quantity names an element, that atom can be of another element from one member to the next, as the one that binds comes first. Outside metals each face has its own zero, its vacuum level, so a change of binding energy between faces includes that of their potentials, and spectra wouldn't show it as it stands. Members can differ in their site and coverage, and their own records have the known errors."], "members": [{"member": "bare Si(100), with buckled dimers (p(2×2))", "note": "2p3/2 of Cl, bonded to Si of the surface; the mean of 1 at 203.74 and 2 at 204.08 in r²SCAN; its sort is unchecked against measurements", "r²SCAN": 203.97, "HSE06": 203.91, "PBEsol": 203.9}, {"member": "Si(100)-(2×1), with one H on each dimer atom", "note": "2p3/2 of Cl in Cl3In, bonded to In, and to Si of the surface; its sort is unchecked against measurements", "r²SCAN": 204.41, "HSE06": 204.39, "PBEsol": 204.32}], "agreement": {"margin": 0.1, "all methods": {"on_each_member's_sign": {"agree": 2, "disagree": 0}, "on_each_pair's_order": {"agree": 1, "disagree": 0}}, "HSE06 against r²SCAN": {"on_each_member's_sign": {"agree": 2, "disagree": 0}, "on_each_pair's_order": {"agree": 1, "disagree": 0}, "mean_difference": -0.04, "mean_absolute_difference_as_percent_of_the_mean_size": 0.0, "mean_absolute_difference_in_changes_between_members_as_percent_of_their_mean_size": 9.1}, "PBEsol against r²SCAN": {"on_each_member's_sign": {"agree": 2, "disagree": 0}, "on_each_pair's_order": {"agree": 1, "disagree": 0}, "mean_difference": -0.08, "mean_absolute_difference_as_percent_of_the_mean_size": 0.0, "mean_absolute_difference_in_changes_between_members_as_percent_of_their_mean_size": 4.5}}}, {"quantity": "shift from free InCl3's Cl bonded to In, in eV", "methods_and_checks": ["Plane-wave PAW DFT in VASP 6.6.1, as the difference of total energies with and without a core hole, corrected on a surface for the hole's periodic images. Each functional takes the same structure, which r²SCAN+rVV10 in our DFT code relaxed, mostly from a learned potential's proposal. Each element's binding energies are tied to one measured line, so the functionals' agreement on their size shows little, and it's their changes between members that test them. The runs have a frozen core, and on our test molecules r²SCAN's 2p shifts of Al, Si, P and S were on average 6 to 7% larger than all-electron PySCF's, by up to 0.6 eV, and some metals' were off by as large a share or more. A small shift whose initial- and final-state parts nearly cancel can be off by a larger one. A member with unlike atoms of an element gives the sort that its note names. Unless the quantity names an element, that atom can be of another element from one member to the next, as the one that binds comes first. Outside metals each face has its own zero, its vacuum level, so a change of binding energy between faces includes that of their potentials, and spectra wouldn't show it as it stands. Members can differ in their site and coverage, and their own records have the known errors."], "members": [{"member": "bare Si(100), with buckled dimers (p(2×2))", "note": "2p3/2 of Cl, bonded to Si of the surface; the mean of 1 at -2.19 and 2 at -1.85 in r²SCAN; counted from free InCl3's Cl bonded to In; its sort is unchecked against measurements", "r²SCAN": -1.96, "HSE06": -2.02, "PBEsol": -2.06}, {"member": "Si(100)-(2×1), with one H on each dimer atom", "note": "2p3/2 of Cl in Cl3In, bonded to In, and to Si of the surface; counted from free InCl3's Cl bonded to In; its sort is unchecked against measurements", "r²SCAN": -1.51, "HSE06": -1.54, "PBEsol": -1.64}], "agreement": {"margin": 0.1, "all methods": {"on_each_member's_sign": {"agree": 2, "disagree": 0}, "on_each_pair's_order": {"agree": 1, "disagree": 0}}, "HSE06 against r²SCAN": {"on_each_member's_sign": {"agree": 2, "disagree": 0}, "on_each_pair's_order": {"agree": 1, "disagree": 0}, "mean_difference": -0.045, "mean_absolute_difference_as_percent_of_the_mean_size": 2.6, "mean_absolute_difference_in_changes_between_members_as_percent_of_their_mean_size": 6.7}, "PBEsol against r²SCAN": {"on_each_member's_sign": {"agree": 2, "disagree": 0}, "on_each_pair's_order": {"agree": 1, "disagree": 0}, "mean_difference": -0.115, "mean_absolute_difference_as_percent_of_the_mean_size": 6.6, "mean_absolute_difference_in_changes_between_members_as_percent_of_their_mean_size": 6.7}}}, {"quantity": "shift from the substrate's own line, of a surface atom that the species has changed, in eV", "methods_and_checks": ["Plane-wave PAW DFT in VASP 6.6.1, as the difference of total energies with and without a core hole, corrected on a surface for the hole's periodic images. Each functional takes the same structure, which r²SCAN+rVV10 in our DFT code relaxed, mostly from a learned potential's proposal. Each element's binding energies are tied to one measured line, so the functionals' agreement on their size shows little, and it's their changes between members that test them. The runs have a frozen core, and on our test molecules r²SCAN's 2p shifts of Al, Si, P and S were on average 6 to 7% larger than all-electron PySCF's, by up to 0.6 eV, and some metals' were off by as large a share or more. A small shift whose initial- and final-state parts nearly cancel can be off by a larger one. A member with unlike atoms of an element gives the sort that its note names. Unless the quantity names an element, that atom can be of another element from one member to the next, as the one that binds comes first. Outside metals each face has its own zero, its vacuum level, so a change of binding energy between faces includes that of their potentials, and spectra wouldn't show it as it stands. Members can differ in their site and coverage, and their own records have the known errors."], "members": [{"member": "bare Si(100), with buckled dimers (p(2×2))", "note": "2p3/2 of surface Si bonded to 3 Si, and to Cl of the species; its sort is unchecked against measurements", "r²SCAN": 0.93, "HSE06": 0.95, "PBEsol": 0.84}, {"member": "Si(100)-(2×1), with one H on each dimer atom", "note": "2p3/2 of surface Si bonded to H and 2 Si, and to Cl of the species; its sort is unchecked against measurements", "r²SCAN": 1.32, "HSE06": 1.33, "PBEsol": 1.13}], "agreement": {"margin": 0.1, "all methods": {"on_each_member's_sign": {"agree": 2, "disagree": 0}, "on_each_pair's_order": {"agree": 1, "disagree": 0}}, "HSE06 against r²SCAN": {"on_each_member's_sign": {"agree": 2, "disagree": 0}, "on_each_pair's_order": {"agree": 1, "disagree": 0}, "mean_difference": 0.015, "mean_absolute_difference_as_percent_of_the_mean_size": 1.3, "mean_absolute_difference_in_changes_between_members_as_percent_of_their_mean_size": 2.6}, "PBEsol against r²SCAN": {"on_each_member's_sign": {"agree": 2, "disagree": 0}, "on_each_pair's_order": {"agree": 1, "disagree": 0}, "mean_difference": -0.14, "mean_absolute_difference_as_percent_of_the_mean_size": 12.4, "mean_absolute_difference_in_changes_between_members_as_percent_of_their_mean_size": 25.6}}}]}